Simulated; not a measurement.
{"formula": "ScCr2Te4", "space_group": "C2/m", "property": "plasma frequency and Fermi velocity", "method": {"name": "r²SCAN+rVV10", "program": "The DFT code and BoltzTraP2 26.3.1", "known_error": "In our tests on 28 metals, its plasma frequencies missed the measured ones by 13% in the median and were mostly too high, most of all in the magnets Fe and FeSn, at 1.7 and 2.6 times the measured."}, "notes": ["BoltzTraP2 interpolated the bands from 814 irreducible k-points. The sums over the Fermi surface are at 300 K, without spin–orbit coupling. The plasma frequency is Drude's, unscreened. All electrons are taken to have one mean free path λ, which isn't calculated. Correlations that make electrons heavier are left out.", "These are the figures of the magnetic order that is given, and can change much with that order.", "The remaining notes are on the crystal's structure and ground state.", "r²SCAN+rVV10 can give a metal moments that are too large, or that the real one lacks, and can choose the wrong order.", "r²SCAN puts the magnetic metals Cr, Fe and Co too low in energy beside many of their compounds, so this crystal's energy above the hull may be too high."], "values": {"plasma_frequency_eV": 1.68, "rms_fermi_velocity_1e5_m_per_s": 2.83, "resistivity_times_mean_free_path_1e-16_ohm_m2": 53.1, "lowest_plasma_frequency_eV": 1.5, "highest_plasma_frequency_eV": 1.81, "resistivity_times_mean_free_path_along_best_axis_1e-16_ohm_m2": 45.4, "resistivity_times_mean_free_path_along_worst_axis_1e-16_ohm_m2": 68.5, "spin_polarisation_of_current_percent": 100}, "structure": {"cell": {"a": 14.729, "b": 4.002, "c": 7.076, "beta": 118.27}, "sites": [["Sc", "2a", 0, 0, 0], ["Cr", "4i", 0.2568, 0, 0.275], ["Te", "4i", 0.1276, 0, 0.4601], ["Te", "4i", 0.3644, 0, 0.0311]], "relaxed_in": "r²SCAN+rVV10", "starting_structure": "a calculated one from the Alexandria database"}, "ground_state": {"method": "r²SCAN+rVV10", "program": "dft", "energy_above_hull_meV_per_atom": 31, "magnetic_order": "ferromagnetic"}, "notes_on_the_results": {"notes": ["The plasma frequency is 1.81 eV at 19° from the normal to the bc plane, 1.72 along b and 1.50 at 19° from c, with a root mean square of 1.68.", "The resistivity times λ is 45.4 × 10⁻¹⁶ Ω m² at 21° from [101], 50.2 along b and 68.5 at 21° from [10−1], with a harmonic mean of 53.1.", "The mean plasma frequency is 1.68 eV for the majority spin and 0.00 eV for the minority spin, which add in squares. In these sums the two spins have 0.35 and 0.00 states per eV and atom. With one relaxation time, the current's spin polarisation is 100%, in favour of the majority spin."]}, "run_times": {"this_property": ["r²SCAN+rVV10 single point with band energies, 5 runs (7 atoms, 480 k-points, spin-polarised): from 20 s (bands at 112 k-points) to 42 s (bands at 320 k-points) on 16 vCPUs (AMD EPYC), summing to 2.5 min.", "BoltzTraP2, band interpolation and Boltzmann transport, 3 runs (7 atoms, 9 bands): from 3 s (112 irreducible k-points) to 6 s (814 irreducible k-points) on 4 vCPUs (AMD EPYC), summing to 12 s.", "Together these used 41 vCPU-minutes."]}}